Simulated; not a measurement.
{"formula": "PdCr3Te8", "space_group": "R-3m", "property": "relaxed structure and formation energy", "method": {"name": "r²SCAN+rVV10", "program": "dft", "known_error": "On layered crystals in our tests, it missed measured formation enthalpies by 0.08 eV per atom and volumes by 1.9% on average. Its competing phases and elements may have used any of our builds. Put on one zero, their energies agreed within 0.13 meV per atom in nine of ten, but about one magnetic run in fifty ended in another state."}, "notes": ["A learned potential took the relaxation's first steps, and DFT finished it. No distortion of lower symmetry was looked for, except any that an order of spins or orbitals brings, so the crystal may be unstable against one.", "The values with spin–orbit coupling rest on a further run, with no atom moved and the spins started along c. All the others leave it out.", "The hull is built from a list of measured and predicted phases of these elements, in the same method. Most of those were relaxed by a learned potential and then loosely by DFT, which in a few left the potential's cell as it was.", "In our tests the cohesive energies of 22 transition metals missed by 0.4 eV per atom on average, and a compound carries its elements' errors in proportion.", "The states at the Fermi level are averaged over about 0.1 eV.", "A label such as Te1 counts that element's sites, in the structure's order.", "Our list of phases has no other structure of this formula, so none was compared.", "r²SCAN+rVV10 can give a metal moments that are too large, or that the real one lacks, and can choose the wrong order."], "structure": {"cell": {"a": 7.603, "c": 19.124}, "sites": [["Pd", "3a", 0, 0, 0], ["Cr", "9e", 0.5, 0, 0], ["Te", "6c", 0, 0, 0.251], ["Te", "18h", 0.1661, 0.8339, 0.5847]], "relaxed_in": "r²SCAN+rVV10", "before_relaxation": {"source": "a calculated one from the Alexandria database", "space_group": "R-3m", "cell": {"a": 7.622, "c": 19.381}, "sites": [["Pd", "3a", 0, 0, 0], ["Cr", "9e", 0.5, 0, 0], ["Te", "6c", 0, 0, 0.2523], ["Te", "18h", 0.1643, 0.8357, 0.5853]]}}, "values": {"formation_energy_eV_per_atom": -0.332, "energy_above_hull_meV_per_atom": 43, "cohesive_energy_eV_per_atom": 3.31, "band_gap_eV": 0.0, "states_at_fermi_level_per_eV_per_atom": 0.39, "unenhanced_sommerfeld_coefficient_mJ_per_K2_per_mol_of_atoms": 0.92, "density_g_per_cm3": 6.68, "volume_Å3_per_atom": 26.59, "magnetic_order": "ferromagnetic", "kind_of_order_is_decided_in_this_method": true, "net_moment_μB_per_formula_unit": 7.84, "formation_energy_with_spin_orbit_eV_per_atom": -0.336, "band_gap_with_spin_orbit_eV": 0.0, "states_at_fermi_level_with_spin_orbit_per_eV_per_atom": 0.41, "dimensions_of_bonding": 2, "is_polar": false, "nearest_neighbours_Å": {"Cr–Te": 2.69, "Pd–Te": 2.7}, "neighbours": {"Pd": "6 Te at 2.70 Å [PdTe₆ octahedron]", "Cr": "6 Te (4 at 2.69 and 2 at 2.70 Å) [CrTe₆ octahedron]", "Te1": "3 Cr at 2.70 Å", "Te2": "2 Cr at 2.69 Å and 1 Pd at 2.70 Å"}, "shortest_distances_of_other_pairs_Å": {"Pd–Cr": 3.8, "Cr–Cr": 3.8}, "lowest_mixture_of_other_formulas": [{"formula": "Cr5Te8", "space_group": "C2/m", "share_of_atoms": 0.65, "formation_energy_eV_per_atom": -0.442, "structure_is_from": "the Materials Project"}, {"formula": "PdTe2", "space_group": "P-3m1", "share_of_atoms": 0.25, "formation_energy_eV_per_atom": -0.349, "structure_is_from": "the Materials Project"}, {"formula": "Te", "share_of_atoms": 0.1}], "energy_above_that_mixture_meV_per_atom": 43}, "notes_on_the_results": {"notes": ["Through its 6 Te, Pd shares edges with 6 Cr. Through its 6 Te, Cr shares edges with 2 Pd and 4 Cr.", "The strongest bonds, judged by their lengths, form layers, and the shortest contact between those is Te–Te at 3.91 Å.", "The formation energy is relative to fcc Pd (ferromagnetic in r²SCAN+rVV10, unlike the real metal; the moments lower that metal by about 10 meV per Pd atom), antiferromagnetic bcc Cr and trigonal Te."]}, "run_times": {"relaxation_and_ground_state": ["The learned potential PET-OMat, first guess at the structure, which DFT may not use (12 atoms): 12 s on 4 vCPUs (AMD EPYC).", "r²SCAN+rVV10 single point, 2 runs (12 atoms): 9 s (5×5×5 k-mesh, light settings) and 11 s (3×3×3 k-mesh, spin-polarised) on 4 vCPUs (AMD EPYC).", "r²SCAN+rVV10 single point, 11 runs (spin-polarised, light settings): from 7 s (12 atoms, 5×5×5 k-mesh) to 1.9 min (48 atoms, 64 k-points) on 16 vCPUs (AMD EPYC), summing to 6.3 min.", "r²SCAN+rVV10 relaxation, 8 runs (spin-polarised): from 13 s (12 atoms, 5×5×5 k-mesh, 2 steps) to 4.7 min (48 atoms, 100 k-points, 6 steps) on 16 vCPUs (AMD EPYC), summing to 11 min.", "r²SCAN+rVV10 single point with band energies (12 atoms, 400 k-points, bands at 101 k-points, spin-polarised): 39 s on 16 vCPUs (AMD EPYC).", "r²SCAN+rVV10 single point with density of states (12 atoms, 4×4×4 k-mesh, 8×8×8 k-mesh for the density of states, spin-polarised): 17 s on 16 vCPUs (AMD EPYC).", "r²SCAN+rVV10+SOC single point with density of states (12 atoms, 4×4×4 k-mesh, 8×8×8 k-mesh for the density of states): 38 s on 16 vCPUs (AMD EPYC).", "Together these used 5.1 vCPU-hours."]}}